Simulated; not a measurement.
{"formula": "CHKN4O", "space_group": "P2_1/c", "property": "phonon spectrum", "method": {"name": "harmonic phonons by finite displacements in r²SCAN+rVV10", "program": "The DFT code for the forces and phonopy 4.13 for the interpolation, with our own scripts for the force constants and sums", "known_error": "In our tests of r²SCAN on insulators without moments, the highest optical frequency at Γ, without any longitudinal shift, was typically 1.3% from the measured one (91 crystals) and the entropy at 298 K 1.2% (62), with nine in ten within about 6 and 4%, but one soft polar mode was 30% too low."}, "notes": ["The force constants are from frozen waves at 8 distinct wavevectors, on a superlattice that is at least 7 Å across.", "The LO–TO splitting is from Born charges and ε∞ found by perturbation theory with r²SCAN.", "The optical frequencies at Γ are without the shift of the longitudinal modes.", "The sums over the modes are given whether or not the crystal survives to each temperature, and leave out anharmonicity and thermal expansion.", "An instability between the calculated wavevectors could be missed, as could a weak one to a uniform strain.", "The Debye temperature is that of a Debye spectrum with the same mean frequency, and can lie far from the usual one, which rests on the sound waves.", "Wavevectors q are in the reciprocal axes of the conventional cell.", "The remaining notes are on the crystal's structure and ground state.", "The gap in r²SCAN+rVV10 is typically 20 to 30% too narrow, by our tests."], "caution": "Some of these results are doubtful; see the notes after them.", "values": {"has_imaginary_modes": null, "highest_frequency_cm-1": 2930, "optical_frequencies_at_gamma_cm-1": [35, 53, 69, 71, 79, 80, 81, 91, 93, 94, 99, 104, 107, 114, 125, 126, 131, 148, 152, 153, 156, 157, 164, 164, 173, 174, 176, 177, 182, 201, 213, 218, 219, 340, 340, 358, 359, 505, 507, 530, 532, 712, 712, 714, 714, 769, 769, 770, 770, 783, 785, 792, 792, 948, 948, 951, 952, 1003, 1003, 1012, 1013, 1052, 1052, 1070, 1071, 1111, 1111, 1120, 1121, 1191, 1193, 1206, 1207, 1274, 1276, 1284, 1285, 1314, 1314, 1330, 1331, 1514, 1525, 1531, 1531, 1676, 1676, 1683, 1725, 2809, 2809, 2898, 2901], "highest_longitudinal_frequency_at_gamma_cm-1": 2926, "frequencies_at_zone_boundary_cm-1": {"q = (0, 1/2, 0)": [20, 20, 41, 41, 49, 49, 79, 79, 82, 82, 90, 90, 97, 97, 103, 103, 114, 114, 129, 129, 151, 151, 158, 158, 162, 162, 174, 174, 176, 176, 192, 192, 207, 207, 219, 219, 340, 340, 359, 359, 506, 506, 531, 531, 712, 712, 714, 714, 769, 769, 770, 770, 785, 785, 792, 792, 948, 948, 952, 952, 1003, 1003, 1013, 1013, 1052, 1052, 1071, 1071, 1111, 1111, 1121, 1121, 1193, 1193, 1206, 1206, 1276, 1276, 1284, 1284, 1314, 1314, 1330, 1330, 1525, 1525, 1531, 1531, 1680, 1680, 1724, 1724, 2809, 2809, 2900, 2900], "q = (1/2, 0, 0)": [37, 43, 47, 70, 77, 80, 86, 93, 98, 99, 102, 107, 109, 113, 116, 123, 126, 130, 136, 136, 140, 142, 143, 152, 153, 159, 168, 169, 170, 173, 175, 176, 178, 181, 204, 206, 346, 346, 369, 371, 507, 508, 534, 534, 711, 711, 715, 715, 770, 770, 772, 772, 783, 784, 791, 791, 949, 949, 950, 951, 1004, 1005, 1015, 1016, 1053, 1054, 1067, 1068, 1116, 1117, 1117, 1117, 1191, 1192, 1204, 1206, 1273, 1273, 1281, 1281, 1324, 1324, 1331, 1331, 1516, 1516, 1523, 1525, 1663, 1666, 1669, 1670, 2813, 2813, 2897, 2902], "q = (0, 0, 1/2)": [39, 39, 54, 54, 60, 60, 70, 70, 77, 77, 85, 85, 110, 110, 118, 118, 128, 128, 142, 142, 146, 146, 157, 157, 161, 161, 163, 163, 179, 179, 188, 188, 190, 190, 204, 204, 350, 350, 352, 352, 517, 517, 520, 520, 713, 713, 713, 713, 770, 770, 770, 770, 788, 788, 789, 789, 951, 951, 954, 954, 1007, 1007, 1008, 1008, 1067, 1067, 1070, 1070, 1114, 1114, 1114, 1114, 1200, 1200, 1201, 1201, 1279, 1279, 1281, 1281, 1323, 1323, 1324, 1324, 1520, 1520, 1526, 1526, 1673, 1673, 1704, 1704, 2869, 2869, 2896, 2896], "q = (0, 1/2, 1/2)": [40, 40, 47, 47, 58, 58, 71, 71, 84, 84, 89, 89, 110, 110, 113, 113, 128, 128, 138, 138, 152, 152, 153, 153, 164, 164, 164, 164, 181, 181, 187, 187, 190, 190, 203, 203, 350, 350, 351, 351, 517, 517, 519, 519, 713, 713, 713, 713, 770, 770, 770, 770, 788, 788, 788, 788, 952, 952, 952, 952, 1007, 1007, 1008, 1008, 1068, 1068, 1068, 1068, 1114, 1114, 1114, 1114, 1200, 1200, 1201, 1201, 1279, 1279, 1281, 1281, 1323, 1323, 1324, 1324, 1521, 1521, 1526, 1526, 1678, 1678, 1702, 1702, 2878, 2878, 2882, 2882], "q = (1/2, 1/2, 0)": [48, 48, 64, 64, 70, 70, 83, 83, 100, 100, 107, 107, 113, 113, 118, 118, 128, 128, 137, 137, 141, 141, 148, 148, 157, 157, 168, 168, 170, 170, 175, 175, 180, 180, 205, 205, 346, 346, 370, 370, 507, 507, 534, 534, 711, 711, 715, 715, 770, 770, 772, 772, 783, 783, 791, 791, 949, 949, 951, 951, 1004, 1004, 1015, 1015, 1053, 1053, 1067, 1067, 1117, 1117, 1117, 1117, 1191, 1191, 1205, 1205, 1273, 1273, 1281, 1281, 1324, 1324, 1331, 1331, 1516, 1516, 1524, 1524, 1664, 1664, 1669, 1669, 2813, 2813, 2899, 2899], "q = (1/2, 1/2, 1/2)": [58, 58, 73, 73, 89, 89, 92, 92, 101, 101, 107, 107, 115, 115, 116, 116, 130, 130, 137, 137, 141, 141, 152, 152, 157, 157, 158, 158, 167, 167, 176, 176, 181, 181, 186, 186, 357, 357, 360, 360, 518, 518, 519, 519, 713, 713, 713, 713, 771, 771, 771, 771, 787, 787, 788, 788, 949, 949, 949, 949, 1009, 1009, 1010, 1010, 1064, 1064, 1064, 1064, 1115, 1115, 1115, 1115, 1198, 1198, 1199, 1199, 1277, 1277, 1277, 1277, 1327, 1327, 1327, 1327, 1519, 1519, 1520, 1520, 1667, 1667, 1667, 1667, 2856, 2856, 2857, 2857], "q = (1/2, 0, 1/2)": [59, 59, 76, 76, 87, 87, 94, 94, 98, 98, 108, 108, 113, 113, 119, 119, 128, 128, 137, 137, 143, 143, 150, 150, 157, 157, 160, 160, 168, 168, 175, 175, 180, 180, 186, 186, 357, 357, 360, 360, 518, 518, 520, 520, 713, 713, 713, 713, 771, 771, 771, 771, 787, 787, 787, 787, 949, 949, 950, 950, 1009, 1009, 1010, 1010, 1063, 1063, 1064, 1064, 1115, 1115, 1115, 1115, 1198, 1198, 1199, 1199, 1277, 1277, 1277, 1277, 1327, 1327, 1327, 1327, 1519, 1519, 1520, 1520, 1665, 1665, 1669, 1669, 2855, 2855, 2858, 2858]}, "dispersion_cm-1": {"(ζ, 0, 0)": {"ζ = 0": [0, 0, 0, 35, 53, 69, 71, 80, 81, 82, 91, 93, 96, 99, 104, 107, 113, "…", 1725, 2809, 2892, 2897, 2901], "ζ = 1/4*": [40, 47, 50, 60, 70, 79, 80, 82, 97, 98, 99, 102, 103, 106, 110, "…", 1695, 2851, 2855, 2866, 2898], "ζ = 1/2": [37, 43, 47, 70, 77, 80, 86, 93, 98, 99, 102, 107, 109, 113, 116, "…", 1670, 2813, 2813, 2897, 2902]}, "(0, ζ, 0)": {"ζ = 0": [0, 0, 0, 35, 53, 69, 71, 79, 80, 83, 91, 93, 94, 99, 104, 107, 113, "…", 1725, 2809, 2809, 2898, 2901], "ζ = 1/4*": [10, 21, 26, 31, 58, 62, 63, 80, 81, 87, 92, 94, 96, 99, 104, "…", 1723, 1725, 2809, 2809, 2899, 2901], "ζ = 1/2": [20, 20, 41, 41, 49, 49, 79, 79, 82, 82, 90, 90, 97, 97, 103, 103, 114, 114, 129, 129, 151, 151, 158, 158, 162, 162, 174, 174, 176, 176, "…", 1531, 1531, 1680, 1680, 1724, 1724, 2809, 2809, 2900, 2900]}, "(0, 0, ζ)": {"ζ = 0": [0, 0, 0, 35, 53, 69, 71, 80, 81, 83, 91, 93, 95, 99, 104, 107, 113, "…", 1725, 2809, 2891, 2897, 2901], "ζ = 1/4*": [20, 27, 41, 54, 58, 62, 73, 76, 78, 79, 89, 92, 93, 98, 107, "…", 1718, 2831, 2891, 2893, 2900], "ζ = 1/2": [39, 39, 54, 54, 60, 60, 70, 70, 77, 77, 85, 85, 110, 110, 118, 118, 128, 128, 142, 142, 146, 146, 157, 157, 161, 161, 163, 163, 179, 179, "…", 1526, 1526, 1673, 1673, 1704, 1704, 2869, 2869, 2896, 2896]}}, "density_of_states": {"bin_width_cm-1": 200, "percent_of_modes": [36, 6, 4, 12, 4, 15, 10, 4, 4, 0, 0, 0, 0, 0, 4]}, "mean_frequency_cm-1": 762, "mean_frequency_by_element_cm-1": {"K": 127, "C": 967, "O": 477, "N": 715, "H": 1666}, "debye_temperature_of_the_mean_frequency_K": 1462, "widest_gap_cm-1": 1084, "branch_groups": [{"branches": 36, "range_cm-1": [0, 223], "kinetic_energy_percent": {"N": 44, "K": 33, "O": 16}}, {"branches": 4, "range_cm-1": [340, 371], "kinetic_energy_percent": {"N": 64, "O": 28}}, {"branches": 4, "range_cm-1": [505, 534], "kinetic_energy_percent": {"O": 43, "N": 43, "C": 12}}, {"branches": 4, "range_cm-1": [711, 715], "kinetic_energy_percent": {"N": 93}}, {"branches": 4, "range_cm-1": [769, 773], "kinetic_energy_percent": {"C": 65, "N": 30}}, {"branches": 4, "range_cm-1": [783, 794], "kinetic_energy_percent": {"O": 50, "N": 36, "C": 12}}, {"branches": 4, "range_cm-1": [948, 967], "kinetic_energy_percent": {"H": 94}}, {"branches": 4, "range_cm-1": [1003, 1016], "kinetic_energy_percent": {"N": 85, "C": 13}}, {"branches": 4, "range_cm-1": [1052, 1091], "kinetic_energy_percent": {"N": 87}}, {"branches": 4, "range_cm-1": [1110, 1121], "kinetic_energy_percent": {"N": 92}}, {"branches": 4, "range_cm-1": [1191, 1207], "kinetic_energy_percent": {"N": 92}}, {"branches": 4, "range_cm-1": [1273, 1285], "kinetic_energy_percent": {"N": 96}}, {"branches": 4, "range_cm-1": [1314, 1333], "kinetic_energy_percent": {"C": 54, "N": 44}}, {"branches": 4, "range_cm-1": [1512, 1531], "kinetic_energy_percent": {"H": 59, "C": 16, "N": 15}}, {"branches": 4, "range_cm-1": [1663, 1725], "kinetic_energy_percent": {"C": 58, "H": 18, "O": 15}}, {"branches": 4, "range_cm-1": [2809, 2930], "kinetic_energy_percent": {"H": 89, "N": 10}}], "zero_point_energy_meV_per_atom": 141.8, "vibrational_free_energy_meV_per_atom": {"50 K": 141, "100 K": 139, "200 K": 130, "298 K": 115, "600 K": 46, "1000 K": -90}, "vibrational_entropy_J_per_K_mol_atoms": {"50 K": 2.1, "100 K": 6.0, "200 K": 12.0, "298 K": 16.5, "600 K": 27.4, "1000 K": 37.6}, "isochoric_heat_capacity_J_per_K_mol_atoms": {"50 K": 3.8, "100 K": 7.2, "200 K": 10.2, "298 K": 12.7, "600 K": 18.4, "1000 K": 21.7}, "isochoric_specific_heat_at_298_K_J_per_g_K": 0.816, "mean_on_site_force_constant_N_per_m": {"K": 43, "C": 868, "O": 399, "N": 641, "H": 206}, "rms_displacement_along_one_axis_at_298_K_Å": null, "rms_displacement_along_one_axis_at_0_K_Å": null, "rms_displacement_by_axis_at_298_K_Å": null}, "structure": {"cell": {"a": 3.966, "b": 12.834, "c": 7.928, "beta": 103.53}, "sites": [["K", "4e", 0.1295, 0.0074, 0.2686], ["C", "4e", 0.357, 0.7024, 0.0649], ["O", "4e", 0.2885, 0.6067, 0.0612], ["N", "4e", 0.1822, 0.7234, 0.4557], ["N", "4e", 0.327, 0.6297, 0.4988], ["N", "4e", 0.3855, 0.2455, 0.8237], ["N", "4e", 0.4151, 0.1444, 0.8687], ["H", "4e", 0.0358, 0.2323, 0.1475]], "relaxed_in": "r²SCAN+rVV10", "starting_structure": "a measured one from the Crystallography Open Database"}, "ground_state": {"method": "r²SCAN+rVV10", "program": "dft", "energy_above_hull_meV_per_atom": 212, "magnetic_order": "none"}, "notes_on_the_results": {"notes": ["No mode is imaginary at the wavevectors that were calculated. Between them the interpolation dips to 26i cm⁻¹ in a few modes, which is probably its own error. Calculated directly at q = (1/5, 0, −2/5), where it gave 25i, the lowest mode is 21 cm⁻¹.", "The zone's boundary is listed only where a wave doubles the cell. The softest mode there has 42% of its kinetic energy on N, 35% on K and 15% on O.", "The displacements are unsettled and may be far off, and the sums at 50 to 200 K are less sure than the rest, since they rest on the longest waves, which the interpolation makes too soft.", "A mode at Γ or on the zone's boundary is too soft, beside the calculation's noise, to be sure of its frequency or that it's real.", "The dispersion's lines are in the reciprocal axes of the conventional cell, and run from Γ up to the wave that doubles the primitive cell. A point with * is interpolated, which is least sure for the lowest branches, and can make a real mode imaginary. At ζ = 0 the longitudinal modes have their shift for that direction. On a superlattice under 10 Å across, a low mode with * can be off by half or more, as one was in our test of HfVGe. Here the interpolation may well make the lowest modes too soft. Only the lowest and the highest modes are listed, and … stands for the rest.", "The remaining notes are on the crystal's structure and ground state.", "Its volume ends 7% smaller than in the measured structure from which it began."]}, "run_times": {"this_property": ["r²SCAN+rVV10 single point, 244 runs: from 7 s (32 atoms, 48 k-points) to 41 s (160 atoms, 6 k-points) on 16 vCPUs (AMD EPYC), summing to 82 min.", "r²SCAN DFPT permittivity and Born charges with their ground state (32 atoms, 24 k-points, further k-points of its own for the field's response): 19 s on 16 vCPUs (AMD EPYC).", "phonopy, phonon spectrum and thermal properties from given force constants (32 atoms): 11 s on 4 vCPUs (AMD EPYC).", "phonopy, phonon density of states from given force constants (32 atoms): 4 s on 4 vCPUs (AMD EPYC).", "phonopy, phonon dispersion from given force constants (32 atoms): 2 s on 4 vCPUs (AMD EPYC).", "Together these used 22 vCPU-hours."]}}